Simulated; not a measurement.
{"formula": "LuRh3B", "space_group": "Pm-3m", "property": "electron–phonon coupling and superconductivity", "method": {"name": "An attempt at harmonic phonons and their coupling to the electrons by linear response in r²SCAN, without spin–orbit coupling, and then at the isotropic Eliashberg equations, with an assumed μ* of 0.13, the conventional value (arXiv:cond-mat/9604124), which we take at the phonons' root mean square energy", "program": "dft", "known_error": "In our tests on 39 superconductors it gave 0.3 to 5.5 times the measured transition temperature, and typically 1.3 times, on 20 its λ was typically 1.5 times the value inferred from experiment, and a few metals that hardly superconduct, or don't, got transitions of up to 12 K."}, "notes": ["The DFT code relaxed the crystal again in r²SCAN, where its volume is the same. Linear response gave its harmonic phonons and their coupling to the electrons, on a mesh that stands for a supercell 12 Å wide. The electrons' smearing of 0.4 eV, with which the phonons were calculated, can hide a weak charge-density wave. For the sums over the Fermi surface, the phonons and their coupling were interpolated onto a much denser mesh."], "caution": "Some of these results are doubtful; see the notes after them.", "structure": {"cell": {"a": 4.142}, "sites": [["Lu", "1a", 0, 0, 0], ["Rh", "3c", 0, 0.5, 0.5], ["B", "1b", 0.5, 0.5, 0.5]], "relaxed_in": "r²SCAN", "starting_structure": "a measured one from the Crystallography Open Database"}, "values": {"electron_phonon_coupling_lambda": null, "superconducting_temperature_K": null}, "ground_state": {"method": "r²SCAN", "program": "dft", "energy_above_hull_meV_per_atom": 0, "magnetic_order": "ferromagnetic", "kind_of_order_is_decided_in_this_method": false}, "notes_on_the_results": {"notes": ["No value is given. The ground state has moments, which a run in PBEsol didn't keep, and this calculation is of the crystal without them.", "The run's numbers follow all the same. They may be far off.", "Coupling: λ = 0.28, with 0.72 states per eV per atom at r²SCAN's Fermi level. The density of states is averaged over much less than 0.1 eV, and a mean over that range differs from it. The phonons that couple have a logarithmic mean of 17.3 meV and a root mean square of 25.2 meV, so λ⟨ω²⟩ = 181 meV². That product goes inversely as the mass of the atoms that move, so it weighs light atoms most, and compares the strength of scattering only between crystals of like masses. The highest phonon is 82.7 meV.", "Phonons under 17.5 meV give half of λ. By wavevector, the 44% of the zone that couples most strongly gives half. The three lowest of the 15 branches give 27%. By the atoms that move, Lu gives 0.07, Rh gives 0.19 and B gives 0.02.", "Transition: the isotropic Eliashberg equations give none down to 0.1 K with an assumed repulsion of μ* = 0.13, or even 0.10.", "The coupling makes the electrons 1 + λ = 1.28 times as heavy, and with that their heat capacity over the temperature is γ = 10.90 mJ/(mol K²) per formula unit. The bands alone give a plasma energy of E = 3.8 eV and a Fermi speed of v = 0.33 × 10⁶ m/s, in the mean over directions. With no isotropic transition, no gap, penetration depth or coherence length is given.", "With an eighth of the points on the mesh for the Fermi surface, λ comes out within 1%. The full mesh's density of states is within 3% of the converged one. The phonons' own mesh wasn't refined. The phonons were calculated directly at none of the wavevectors that would double the primitive cell, so an instability there could be missed.", "The remaining notes are on the crystal's structure and ground state.", "The magnetic order is undecided, since the lowest states are too close to rank with confidence. DFT often gives a metal weak moments that the real one lacks, so this one's may not be real."]}, "run_times": {"this_property": ["r²SCAN single point, 2 runs (5 atoms): 6 s (128 k-points) and 8 s (1,372 k-points) on 4 vCPUs (Intel Xeon).", "r²SCAN relaxation (5 atoms, 9×9×9 k-mesh, 2 steps): 6 s on 4 vCPUs (Intel Xeon).", "r²SCAN DFPT electron–phonon coupling with its ground state, Boltzmann resistivity and Eliashberg equations (5 atoms, 9×9×9 k-mesh, 3×3×3 q-mesh, 24×24×24 fine k- and q-mesh): 5.6 min on 16 vCPUs (Intel Xeon).", "Together these used 91 vCPU-minutes."]}}